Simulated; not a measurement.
{"title": "Cl* + H* → HCl(g), at neighbouring atoms of two dimers in one row (Si–Cl and Si–H) on otherwise H-covered Si(001)-2×1, with one Ga atom just under the site", "sort": "recombinative desorption", "process": "epitaxy on Si from the vapour, or its doping, pretreatment or contamination", "equation": "Cl* + H* → HCl(g)", "surface": "H-covered Si(001)-2×1, with one Ga atom just under the site: rows of dimers, eight to a cell. Each dangling bond bears H, except at the reacting site. The site is neighbouring atoms of two dimers in one row (Si and Si), of which the first bears Cl and the second H. In the equation, * marks a group on the surface.", "series": [{"series": "recombinative desorption, as a guest atom changes (reaction: Cl* + H* → HCl(g); crystal: Si; face: (001)-2×1; cover of the other sites: H; at neighbouring atoms of two dimers in one row (Si–Cl and Si–H))", "what_changes": "a guest atom", "here": "with one Ga atom just under the site"}, {"series": "recombinative desorption, as the reaction changes (crystal: Si; face: (001)-2×1; cover of the other sites: H; site: neighbouring atoms of two dimers in one row; a guest atom: with one Ga atom just under the site)", "what_changes": "the reaction", "here": "Cl* + H* → HCl(g), at neighbouring atoms of two dimers in one row (Si–Cl and Si–H)"}, {"series": "recombinative desorption, as the site changes (reaction: Cl* + H* → HCl(g); crystal: Si; face: (001)-2×1; cover of the other sites: H; a guest atom: with one Ga atom just under the site)", "what_changes": "the site", "here": "at neighbouring atoms of two dimers in one row (Si–Cl and Si–H)"}, {"series": "recombinative desorption, as the cover of the other sites changes (reaction: Cl* + H* → HCl(g); crystal: Si; face: (001)-2×1; a guest atom: with one Ga atom just under the site; at neighbouring atoms of two dimers in one row (Si–Cl and Si–H))", "what_changes": "the cover of the other sites", "here": "H"}], "method": {"slab": "The slab has 7 atomic layers, and was built at the bulk's r²SCAN+rVV10 lattice constants. Its lowest two layers are held, as is the underside's ending of H. The top's reconstruction and cover were chosen, and weren't tested against others. For this record DFT relaxed all but the 64 held atoms of the slab's 160 (GaSi₁₁₁H₄₇Cl), in a periodic cell of 15.37 by 15.37 Å at 90° (2.36 nm²) that is 25 Å high.", "dft": "Plane-wave PAW DFT in our DFT code, with a cutoff of 510 eV (around which the plane waves fade out), the single k-point (0.25, 0.25), Gaussian smearing of 0.02 eV and a dipole correction. Each gas is one molecule in a box, at the same cutoff. Structures were converged on r²SCAN+rVV10's own forces, to 0.03 eV/Å unless a doubt says otherwise, by our optimiser, in which a learned potential only chooses the next point. Each energy is then a single point with a search for lower electronic states, magnetic ones included. The values in HSE06-D3(BJ), rev-vdW-DF2 and RPBE are such single points on r²SCAN+rVV10's structures, and not those methods' own minima or saddles. RPBE has no dispersion term, so can put a state that dispersion binds, as it does a large adsorbed molecule, far too high.", "search": "Paths were searched with the potential PET-MAD (PET-MAD-S 1.6, learned from r²SCAN without spin), with D3(BJ) added. From 1 choice of reacting atoms it relaxed 283 poses with the bonds half made, tried to climb from 1 of them to saddles, and drove the bonds from 30 other starts, and found 28 paths, repeats included. 2 of the lowest paths were then tried in DFT. A path, or another reaction altogether, may exist.", "zero_point_terms": "They are harmonic, from the vibrations of 11 atoms at and around the reacting bonds, with all the others held. Each is for r²SCAN+rVV10's own states, and needn't suit a method whose value is between others.", "warnings": "The optimiser's points go through the program's interface for dynamics, which can warn of a trajectory's energy whenever the search jumps to an unrelated structure. A real change of electronic state at a given structure shows against its single point, and is then listed as a doubt."}, "known_errors": ["This sort of step missed our check against measurements. Against 6 measured barriers to the desorption of H₂ from Si, Ge and diamond, and of HCl and HBr from Ge, with zero-point terms added and the lowest of our mechanisms for each, r²SCAN+rVV10 was off by 0.33 eV on average (15% of their mean size), and too high in 4. On the same structures the error was 0.34 eV (15%) in HSE06-D3(BJ), 0.43 eV (19%) in rev-vdW-DF2, 0.49 eV (21%) in RPBE. Of 8 differences over 0.3 eV between those cases, r²SCAN+rVV10 had the right sign in 8, and was off by 0.63 eV (39%) on average. Most of the references rest on desorption peaks with an assumed prefactor, and are uncertain by about 15%. The largest misses, on diamond, are each for one mechanism. ", "In 94 random steps of this kind, a second search with two to four times the tries found a path more than 0.1 eV lower, or one with no barrier, in 6, where barriers averaged 1.0 eV. Six slower ones hadn't ended, and neither search can find a mechanism that wasn't among its routes.", "On our structures, mostly of non-metals, VASP's single points repeated 133 of r²SCAN+rVV10's barriers to 0.008 eV on average (1% of their mean size), and 159 reaction energies to 0.012 eV (1%). A finer k-mesh moved such values by under 0.01 eV on average (under 1%), and by 0.17 eV at most.", "Energies are electronic ones, extrapolated to no smearing, with no zero-point, thermal or entropy terms and no spin–orbit coupling. They hold for this slab and coverage, and the slab's size wasn't varied for this case."], "reacting_bonds": {"where_the_product's_search_began": "the two groups join and leave", "bonds_to_form": ["Cl160–H159"], "bonds_to_break": ["Si15–H159"], "bonds_free_to_break_or_stay": ["Si11–Cl160"]}, "outcome": "No path for this step was found, so the barrier is unknown. One search ended thus: “The path has a hump, at which no saddle was found.” The product is the lowest that a separate search with the potential found, relaxed by DFT.", "values": [{"quantity": "barrier", "definition": "No path was found.", "eV": null}, {"quantity": "reaction energy", "definition": "The energy of the products apart less that of the surface before the step. It's negative where the step releases energy. The surface after is the lowest of 3 relaxed forms.", "eV": {"r²SCAN+rVV10": 2.41, "HSE06-D3(BJ)": 2.22, "rev-vdW-DF2": 2.35, "RPBE": 2.05}, "agreement": "The slab's 3 methods with dispersion agree on the sign, and span 0.19 eV, or 8% of r²SCAN+rVV10's value. RPBE, without dispersion, has the same sign as r²SCAN+rVV10.", "zero_point_term_to_add_eV": {"r²SCAN+rVV10": -0.06}}], "states": {"about": "All of these are r²SCAN+rVV10's, unless a key names another method. An atom's number is its place in the cell, and a bonded neighbour is any atom within about 1.3 times the sum of the covalent radii, which at a saddle can be a mere contact. Energies count from the surface before the step, with any arriving gas far away. Stiff vibrations are the harmonic ones above 1300 cm⁻¹, of the atoms around the reacting bonds alone. Bader's charges are left out where their basins were doubtful, and on a slab with covalent bonds between like atoms, where their signs can mislead. Löwdin's are on another scale, and are too positive by the electrons that their orbitals miss, as their mean shows. Atoms' moments are Hirshfeld's. A slab's gap and edges are those of the whole thin slab at its k-points, surface states and underside included, so they aren't the material's own. Those points omit Γ, so they can overstate even the slab's gap, and serve only to compare states. Where a molecule has no bound empty level, its LUMO is a state of its box. The dipole is the whole cell's, and is positive where its positive end is on top.", "in_order": [{"state": "the surface before the step", "is": "a minimum", "energy_eV": 0.0, "lengths_Å": {"Cl160–H159": 3.74, "Si15–H159": 1.49, "Si11–Cl160": 2.08}, "stiff_vibrations_per_cm": [2160, 2165, 2169], "bonded_neighbours_Å": {"Si11": "Cl160 2.08, Si27 2.38, Si12 2.39, Ga23 2.49", "Si15": "H159 1.49, Si31 2.37, Si27 2.37, Si16 2.40", "H159": "Si15 1.49", "Cl160": "Si11 2.08"}, "loewdin_charges_e": {"Si11": 0.41, "Si15": 0.17, "H159": -0.04, "Cl160": -0.23, "mean of all atoms": 0.04}, "moments_muB": {"cell": 1.0, "Si11": 0.17, "Ga23": 0.13}, "gap_eV": {"r²SCAN+rVV10": 0.27, "HSE06-D3(BJ)": 0.53}, "band_edges_from_the_vacuum_eV": {"r²SCAN+rVV10": {"highest_filled": -5.4, "lowest_empty": -5.13}, "HSE06-D3(BJ)": {"highest_filled": -5.62, "lowest_empty": -5.09}}, "dipole_e_Å": 0.07}, {"state": "the surface after the step", "is": "a minimum", "stiff_vibrations_per_cm": [2161, 2164], "bonded_neighbours_Å": {"Si11": "Ga23 2.31, Si27 2.33, Si12 2.38", "Si15": "Si27 2.34, Si31 2.34, Si16 2.39"}, "loewdin_charges_e": {"Si11": 0.19, "Si15": 0.03, "mean of all atoms": 0.04}, "moments_muB": {"cell": 1.0, "Si15": 0.59}, "gap_eV": {"r²SCAN+rVV10": 1.08, "HSE06-D3(BJ)": 1.41}, "band_edges_from_the_vacuum_eV": {"r²SCAN+rVV10": {"highest_filled": -5.1, "lowest_empty": -4.03}, "HSE06-D3(BJ)": {"highest_filled": -5.27, "lowest_empty": -3.86}}, "dipole_e_Å": 0.23}, {"state": "the leaving gas", "is": "a molecule of HCl", "lengths_Å": {"Cl160–H159": 1.28}, "stiff_vibrations_per_cm": [2975], "bonded_neighbours_Å": {"H159": "Cl160 1.28", "Cl160": "H159 1.28"}, "loewdin_charges_e": {"H159": 0.28, "Cl160": -0.19, "mean of all atoms": 0.05}, "homo_lumo_gap_eV": {"r²SCAN+rVV10": 7.77, "HSE06-D3(BJ)": 8.29}}]}, "structures": {"about": "Positions in Å of the reacting groups and the atoms that hold them, with the vacuum along +z. The slab is periodic in its plane, so two bonded atoms may be printed a cell apart. The minima and saddles are r²SCAN+rVV10's.", "the surface before the step": "Si11 8.52 7.71 15.02; Si12 10.91 7.69 15.00; Si15 8.42 11.51 14.99; Si16 10.83 11.52 14.99; Ga23 7.74 5.69 13.81; Si27 7.81 9.59 13.74; Si31 7.80 13.43 13.76; H159 7.87 11.50 16.38; Cl160 7.80 7.80 16.97", "the surface after the step": "Si11 8.56 7.55 14.58; Si12 10.91 7.69 14.97; Si15 8.47 11.46 14.92; Si16 10.86 11.52 14.97; Ga23 7.58 5.55 13.96; Si27 7.81 9.58 13.70; Si31 7.80 13.39 13.76"}, "run_times": ["relaxations with the learned potential PET-MAD and D3(BJ) (160 atoms): 40 s on 8 vCPUs (AMD EPYC).", "search for the step's paths with the learned potential PET-MAD and D3(BJ), 2 runs (160 atoms): 2,694 to 3,121 s each on 16 vCPUs (AMD EPYC).", "r²SCAN+rVV10 relaxation in our DFT code, with the learned potential PET-MAD choosing the steps, 6 runs (158 to 160 atoms): 269 to 929 s each on 16 vCPUs (AMD EPYC, Intel Xeon).", "r²SCAN+rVV10 single point in our DFT code, with a search for lower electronic states, 5 runs (158 to 160 atoms): 228 to 366 s each on 16 vCPUs (AMD EPYC, Intel Xeon).", "r²SCAN+rVV10 search for saddles and their ends in our DFT code, with the learned potential PET-MAD choosing the steps, 2 runs (160 atoms): 14,531 to 17,268 s each on 16 vCPUs (AMD EPYC).", "search for the lowest product with the learned potential PET-MAD and D3(BJ) (160 atoms): 93 s on 16 vCPUs (Intel Xeon).", "r²SCAN+rVV10 relaxation of a molecule in our DFT code, with the learned potential PET-MAD choosing the steps (2 atoms): 17 s on 8 vCPUs (AMD EPYC).", "r²SCAN+rVV10 single point of a molecule in our DFT code, with a search for lower electronic states (2 atoms): 49 s on 8 vCPUs (Intel Xeon).", "rev-vdW-DF2 single point of a molecule in our DFT code, with a search for lower electronic states (2 atoms): 36 s on 8 vCPUs (Intel Xeon).", "RPBE single point of a molecule in our DFT code, with a search for lower electronic states (2 atoms): 7 s on 8 vCPUs (Intel Xeon).", "HSE06-D3(BJ) single point of a molecule in our DFT code, with a search for lower electronic states (2 atoms): 14 s on 8 vCPUs (Intel Xeon).", "rev-vdW-DF2 single point in our DFT code, with a search for lower electronic states, 2 runs (158 to 160 atoms): 104 to 141 s each on 16 vCPUs (AMD EPYC).", "RPBE single point in our DFT code, with a search for lower electronic states, 2 runs (158 to 160 atoms): 68 to 90 s each on 16 vCPUs (AMD EPYC).", "HSE06-D3(BJ) single point in our DFT code, with a search for lower electronic states, 2 runs (158 to 160 atoms): 20 s each on one H200.", "r²SCAN+rVV10 force constants by finite differences in our DFT code, 2 runs (158 to 160 atoms): 1,411 to 1,963 s each on 16 vCPUs (AMD EPYC).", "r²SCAN+rVV10 force constants by finite differences in our DFT code (2 atoms): 32 s on 8 vCPUs (Intel Xeon)."]}